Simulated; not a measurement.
{"formula": "MoSe2", "space_group": "R3m", "property": "core-level shift in X-ray photoemission", "of": {"line": "Mo 3d", "reference": "molybdenum, in space group 229"}, "method": {"name": "r²SCAN without spin–orbit coupling, with a core electron taken out of one atom in a supercell of 48 atoms, and the valence electrons relaxed (ΔSCF). Our own script subtracts the reference crystal's result", "program": "VASP 6.6.1, with our DFT code and pydefect 0.10.1 for a charged supercell's images", "known_error": "In our tests on 31 lines of mostly covalent crystals with a gap and no oxygen or halogen, it missed the measured shifts by 0.3 eV on average, usually too high, and by about 0.9 in diamond, AlN and ZnS, while in ionic oxides most shifts were about 1 eV too high."}, "notes": ["The hole leaves the supercell charged. The screening part includes a correction of +0.17 eV for its periodic images, with the electrons' permittivity of 6.9 to 16.1 that our DFT code gives in r²SCAN.", "Counted from the valence band's top, as the known error's measurements of such crystals are too, a shift tells as much of that top as of the atom's charge. Counted from the Fermi level, as most spectra are, the line would lie higher by up to that top's real distance from the conduction band. The top is r²SCAN's, whose error differs between kinds of state, so a small shift between two crystals with unlike tops may be the functional's.", "A positive shift is a higher binding energy than the reference's. The initial-state part is from the level's depth in the ground state, and the screening part is positive where the hole is screened less well than in the reference. Satellites, vibrations and surfaces are left out.", "The level's depth is from the crystal's own cell, and the screening part from two runs of the supercell with the same settings, with the hole and without. There the hole's atom is a species of its own, and the others may have softer PAW files.", "The reference was calculated at its measured structure."], "caution": "The crystal's structure or ground state is in some doubt; see the notes after the results.", "structure": {"cell": {"a": 3.308, "c": 19.602}, "sites": [["Mo", "3a", 0, 0, 0], ["Se", "3a", 0, 0, 0.2489], ["Se", "3a", 0, 0, 0.4178]], "relaxed_in": "r²SCAN+rVV10", "starting_structure": "a calculated one from the Open Quantum Materials Database"}, "values": {"binding_energy_from_the_valence_band_top_eV": 228.23, "binding_energy_shift_eV": 0.33, "initial_state_part_eV": 0.23, "screening_part_eV": 0.1, "counted_from": "the valence band's top", "reference_counted_from": "the Fermi level"}, "ground_state": {"method": "r²SCAN+rVV10", "program": "our DFT code", "energy_above_hull_meV_per_atom": 0, "magnetic_order": "none"}, "notes_on_the_results": {"notes": ["The remaining notes are on the crystal's structure and ground state.", "At its size, the gap in r²SCAN+rVV10 is typically 20 to 40% too narrow, by our tests, and can be under half the real one."]}, "run_times": {"this_property": ["Our DFT code, r²SCAN DFPT permittivity and Born charges with their ground state (3 atoms, 578 k-points, further k-points of its own for the field's response): 20 s on 4 vCPUs (AMD EPYC).", "pydefect, image-charge correction: 2 s on 4 vCPUs (AMD EPYC).", "Its runs, timed or not, include those on its reference."]}}